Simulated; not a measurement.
{"formula": "Mg3In5", "space_group": "I4/mmm", "property": "optical response and colour of a metal", "method": {"name": "r²SCAN", "program": "dft", "known_error": "In our tests on 21 metals, its reflectance near 633 nm missed the measured one by 4 percentage points in the median, but by 19 to 28 in copper, TiN and AuAl₂, and in an earlier test by 38 in VN."}, "notes": ["The spectrum is that of independent particles, without local fields or spin–orbit coupling. The free electrons' damping isn't calculated, but taken as 0.1 eV. The transitions between bands are smeared by 0.1 eV, and their lifetimes, which would smooth peaks and dips, are left out.", "A reflectance is a flat surface's at normal incidence, and the colour is that of its mirror reflection in daylight. They and ε are means over polarisations. The film is free-standing and has that mean ε, and the sunlight is AM1.5G. The sphere is far smaller than the wavelength, and a value for a range is a mean over photon energy.", "The lowest plasmon is taken as the first energy at which ε₁ rises through zero with an ε₂ under 2, or under 5 if that zero is sharp. The strongest peak of energy loss can lie far higher. Over 8 eV ε₁ often grazes zero, so the plasmon can be many eV wide, and another zero could have counted. Its energy hasn't been tested against measurement."], "caution": "The crystal's structure or ground state is in some doubt; see the notes after the results.", "values": {"unscreened_plasma_energy_of_free_electrons_eV": 8.34, "least_unscreened_plasma_energy_over_polarisations_eV": 7.84, "polarisation_of_plasmon_and_onset": "none, as they are those of the mean ε", "lowest_plasmon_eV": 11.4, "interband_onset_eV": null, "reflectance_percent": {"450 nm": 87, "550 nm": 87, "633 nm": 86, "650 nm": 86}, "permittivity_at_633_nm": {"ε1": -35, "ε2": 22}, "interband_ε2": {"0.5 eV": 157, "0.75 eV": 69, "1 eV": 69, "1.25 eV": 33, "1.5 eV": 25, "2 eV": 20, "3 eV": 5.3, "5 eV": 1.0}, "plasmonic_quality_−ε1/ε2_at_633_nm": 1.6, "colour_CIELAB": {"L*": 95, "a*": 0, "b*": 0, "C*": 0}, "sunlight_absorbed_by_an_opaque_piece_percent": 12, "daylight_through_a_10_nm_film_percent": 14, "width_of_hyperbolic_range_eV": 0.0, "absorption_of_a_small_sphere_in_water_um2_per_um3": {"400 to 700 nm": 4.7, "700 to 1350 nm": 1.4}, "mean_interband_ε2_from_800_to_2500_nm": 61}, "structure": {"cell": {"a": 6.528, "c": 8.835}, "sites": [["Mg", "2a", 0, 0, 0], ["Mg", "4c", 0, 0.5, 0], ["In", "2b", 0, 0, 0.5], ["In", "8f", 0.25, 0.25, 0.25]], "relaxed_in": "r²SCAN", "starting_structure": "a calculated one, made by putting other elements into a structure from the Materials Project or the Crystallography Open Database and relaxing it with the learned potential PET-OMat"}, "ground_state": {"method": "r²SCAN", "program": "dft", "energy_above_hull_meV_per_atom": 17, "magnetic_order": "none"}, "notes_on_the_results": {"notes": ["The free electrons' plasma energy is 8.34 eV (8.6 across c and 7.8 along c). With the transitions between bands, the lowest plasmon lies at 11.40 eV, where the mean ε₁ rises through zero and ε₂, with the free electrons' part, is 0.08.", "The mean ε₂ of the transitions between bands is already over 1 at 0.3 eV, the lowest energy that is looked at, so no onset is given. A clear window, in which it stays under 1 just above the plasmon, is looked for only where the plasmon lies under 5 eV.", "At 633 nm, by axis, ε is −37 + 12i across c and −31 + 41i along c. Depending on the polarisation, it reflects 90% across c and 78% along c, a contrast of 12 points.", "The absorption of a small sphere of it in water has no strong, clear peak between 0.5 and 5 eV, but rises to 87 μm² per μm³ by 5 eV. The sphere's plasmon needs ε₁ near −3.5 and a small ε₂.", "The remaining notes are on the crystal's structure and ground state.", "Learned potentials relaxed some other structures of this formula and put them higher, and DFT didn't calculate them, so one may still be lower."]}, "run_times": {"this_property": ["r²SCAN single point with independent-particle optics (8 atoms, 7×7×7 k-mesh, 103 bands, k·p interpolation between the k-points): 87 s on 4 vCPUs (AMD EPYC)."]}}